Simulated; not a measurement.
{"formula": "AgInSnSe3", "space_group": "Cmcm", "property": "electric field gradients and quadrupole couplings", "method": {"name": "r²SCAN+rVV10", "program": "dft", "known_error": "In our tests on 74 crystals, 83 quadrupole couplings of various elements lay typically 10% from the measured ones, and within 25% four times in five, though small ones can be far off."}, "notes": ["The gradients are for atoms at rest. Vzz is the tensor's principal value of largest size. A coupling is the size of eQVzz/h, for the isotope's tabulated quadrupole moment Q (Stone, IAEA, INDC(NDS)-0833, 2021). A site's number counts its element's sites in the structure's order.", "Spin–orbit coupling is left out, which can move the gradients at and beside In and Sn. In our tests it moved some heavy elements' by next to nothing, and Bi's in Bi₂Se₃ by over half.", "The remaining notes are on the crystal's structure and ground state.", "r²SCAN+rVV10 puts Cu's and Ag's filled d levels too high, so such a compound's gap is typically 0.6 to 1.1 eV too narrow, and can close."], "caution": "Some of these results are doubtful; see the notes after them.", "structure": {"cell": {"a": 3.923, "b": 13.795, "c": 10.978}, "sites": [["Ag", "4c", 0, 0.343, 0.25], ["In", "4a", 0, 0, 0], ["Sn", "4c", 0, 0.6805, 0.25], ["Se", "4c", 0, 0.0409, 0.25], ["Se", "8f", 0, 0.3643, 0.0191]], "relaxed_in": "r²SCAN+rVV10", "starting_structure": "a calculated one from the Open Quantum Materials Database"}, "values": {"sites": {"Ag": {"Vzz_1e21_V_per_m2": -14.8, "asymmetry": 0.08}, "In": {"Vzz_1e21_V_per_m2": 11.4, "asymmetry": 0.11, "Vzz_axis": "along c (towards a neighbouring Se)", "isotope": "115In", "quadrupole_coupling_size_MHz": 213, "highest_NQR_line_MHz": 35.5}, "Sn": {"Vzz_1e21_V_per_m2": 14.4, "asymmetry": 0.95}, "Se1": {"Vzz_1e21_V_per_m2": -7.05, "asymmetry": 0.35}, "Se2": {"Vzz_1e21_V_per_m2": 7.01, "asymmetry": 0.8}}}, "ground_state": {"method": "r²SCAN+rVV10", "program": "dft", "energy_above_hull_meV_per_atom": 44, "magnetic_order": "none"}, "notes_on_the_results": {"notes": ["Among the atoms of In, Vzz lies along 2 different directions.", "By Löwdin's projections, In's p orbital along the axis of Vzz holds 0.51 electrons, and the two across it 0.57 each on average. These counts move charge from anions to cations, so they compare only between sites with like neighbours, and to about 0.03 electron. In our tests an imbalance of under 0.2 electron followed the gradient poorly.", "Where the asymmetry is near 1, Vzz's sign and axis say little."]}, "run_times": {"this_property": ["r²SCAN+rVV10 single point with electric field gradients (12 atoms, 144 k-points): 31 s on 4 vCPUs (AMD EPYC).", "r²SCAN+rVV10 single point (12 atoms, 144 k-points): 37 s on 4 vCPUs (AMD EPYC).", "Together these used 4.5 vCPU-minutes."]}}